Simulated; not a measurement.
{"formula": "Ca3Ag2Sn", "space_group": "P4/mmm", "property": "optical response and colour of a metal", "method": {"name": "r²SCAN", "program": "dft", "known_error": "In our tests on 21 metals, its reflectance near 633 nm missed the measured one by 4 percentage points in the median, but by 19 to 28 in copper, TiN and AuAl₂, and in an earlier test by 38 in VN."}, "notes": ["The spectrum is that of independent particles, without local fields or spin–orbit coupling. The free electrons' damping isn't calculated, but taken as 0.1 eV. The transitions between bands are smeared by 0.1 eV, and their lifetimes, which would smooth peaks and dips, are left out.", "A reflectance is a flat surface's at normal incidence, and the colour is that of its mirror reflection in daylight. They and ε are means over polarisations. The film is free-standing and has that mean ε, and the sunlight is AM1.5G. The sphere is far smaller than the wavelength, and a value for a range is a mean over photon energy. The dip is the lowest clear local minimum from 390 to 750 nm, and its place is only rough.", "r²SCAN puts the filled d bands of Ag too high, so any transitions from them begin too low, in a true metal by some tenths of an eV.", "The lowest plasmon is taken as the first energy at which ε₁ rises through zero with an ε₂ under 2, or under 5 if that zero is sharp. The strongest peak of energy loss can lie far higher. Over 8 eV ε₁ often grazes zero, so the plasmon can be many eV wide, and another zero could have counted. Its energy hasn't been tested against measurement."], "caution": "The crystal's structure or ground state is in some doubt; see the notes after the results.", "values": {"unscreened_plasma_energy_of_free_electrons_eV": 5.61, "least_unscreened_plasma_energy_over_polarisations_eV": 4.12, "polarisation_of_plasmon_and_onset": "across c", "lowest_plasmon_eV": 10.92, "interband_onset_eV": null, "reflectance_percent": {"450 nm": 45, "550 nm": 60, "633 nm": 68, "650 nm": 68}, "permittivity_at_633_nm": {"ε1": -8.5, "ε2": 9.7}, "dip_in_reflectance": {"wavelength_nm": 460, "reflectance_percent": 43}, "interband_ε2": {"0.5 eV": 44, "0.75 eV": 14, "1 eV": 11, "1.25 eV": 18, "1.5 eV": 15, "2 eV": 8.8, "3 eV": 7.1, "5 eV": 3.6}, "plasmonic_quality_−ε1/ε2_at_633_nm": 0.87, "colour_CIELAB": {"L*": 82, "a*": 4, "b*": 14, "C*": 15}, "sunlight_absorbed_by_an_opaque_piece_percent": 32, "daylight_through_a_10_nm_film_percent": 45, "width_of_hyperbolic_range_eV": 0.0, "absorption_of_a_small_sphere_in_water_um2_per_um3": {"400 to 700 nm": 34, "700 to 1350 nm": 4.3}, "mean_interband_ε2_from_800_to_2500_nm": 17}, "structure": {"cell": {"a": 3.684, "c": 11.495}, "sites": [["Ca", "1a", 0, 0, 0], ["Ca", "2g", 0, 0, 0.3224], ["Ag", "2h", 0.5, 0.5, 0.1607], ["Sn", "1d", 0.5, 0.5, 0.5]], "relaxed_in": "r²SCAN", "starting_structure": "a calculated one from the Alexandria database"}, "ground_state": {"method": "r²SCAN", "program": "dft", "energy_above_hull_meV_per_atom": 90, "magnetic_order": "none"}, "notes_on_the_results": {"notes": ["The free electrons' plasma energy is 5.61 eV (6.2 across c and 4.1 along c). The plasmon is given for light polarised across c, where the crystal conducts best. That polarisation's ε₁ first rises through zero at 6.79 eV, but with an ε₂ of 2.5 that is too damped to count as a plasmon. With such a loss a zero counts only if its width is under a fifth of its energy, and this one's width is 3.82 eV. The lowest zero that is sharp, or has little loss, is the plasmon at 10.92 eV.", "Up to 8 eV, the mean ε₂ of the transitions between bands has local peaks of 18 at 1.3 eV and 3.5 at 7.4 eV. For light polarised across c, the ε₂ of the transitions between bands is already over 1 at 0.3 eV, the lowest energy that is looked at, so no onset is given. A clear window, in which it stays under 1 just above the plasmon, is looked for only where the plasmon lies under 5 eV.", "At 633 nm, depending on the polarisation, it reflects 70% across c and 63% along c, a contrast of 7 points.", "Between 0.5 and 5 eV, a small sphere of it in water absorbs with its most prominent peak at 4.12 eV, where its cross-section for each volume is 95 μm² per μm³ and ε is −2.2 + 3.4i for the polarisation that absorbs most. The sphere's plasmon needs ε₁ near −3.5 and a small ε₂.", "From 4.79 eV to 5.42 eV, ε₁ is negative for one polarisation and positive for another, and that is the widest of several such stretches. But to count as hyperbolic it has to be larger in size than ε₂ in both, and no such range is 0.05 eV wide. Within that stretch it comes nearest at 5.00 eV, where ε is −0.98 + 3.6i across c and 0.80 + 3.7i along c.", "The remaining notes are on the crystal's structure and ground state.", "Another structure of this formula, one from Alexandria in space group P-3m1, lies 51 meV per atom below the crystal."]}, "run_times": {"this_property": ["r²SCAN single point with independent-particle optics (6 atoms, 392 k-points, 102 bands, k·p interpolation between the k-points): 1.8 min on 4 vCPUs (Intel Xeon)."]}}